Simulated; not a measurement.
{"conductor": "Rh (fcc)", "boundary": "Σ9 (221)[1-10] symmetric tilt boundary", "disorientation_deg": 38.9, "guest": "C", "series": ["The resistance that guests add to the Σ9 (221)[1-10] symmetric tilt boundary of Rh (fcc)", "The resistance that C adds to conductors' grain boundaries"], "method": "Landauer transmission at zero bias between two semi-infinite perfect crystals, from plane-wave PAW DFT in our DFT code, in r²SCAN, PBEsol and LAK (the meta-GGA of Lebeda, Aschebrock and Kümmel), all on one structure. The junction's potential comes from a slab of 79 atoms, with about 15 Å or more of each crystal, k-points that span 38 Å or more, a Gaussian smearing of 0.1 eV and no search for lower electronic states. Each crystal's potential comes from a bulk run of its own. The plane waves fade out smoothly around 450 eV in r²SCAN, 390 eV in PBEsol and 570 eV in LAK. The conductance per area, G, is averaged over the electrons' energies at 300 K, with the atoms at rest, and is summed over 776 inequivalent k-points in r²SCAN, which the program refined. With G₁ and G₂ the perfect crystals' ballistic conductances, the specific resistance is 1/G − (1/G₁ + 1/G₂)/2, a formula that takes the arriving electrons' directions to be randomised. 1 fΩ m² is 10⁻¹⁵ Ω m². Those sizes and methods are of the cell with 4.62 guests per nm². The clean boundary has the same cutoffs, in its own repeat.", "structure_found_by": "The clean boundary is flat, ordered and at 0 K. 1,850 trials on interatomic potentials, ranked by the learned potential PET-MAD, proposed its forms. r²SCAN relaxed the best in a periodic bicrystal, whose boundaries are about 12 Å apart, and this is the lowest that ended soundly, or the simplest that ties with it. It was then set between two perfect crystals at r²SCAN's lattice, which were held at the offset of that bicrystal's grains, and r²SCAN relaxed the 19 Å between them again, in a slab with about 7 Å or more of each. At 1.15 guests per nm², a learned potential proposed the guest's sites, r²SCAN relaxed 7 of them, and the lowest sound one was taken. Each denser cell starts from that site in a smaller repeat, with no new search, so it needn't be the lowest form at its coverage, and whether it would form wasn't calculated. Every cell was relaxed as a bicrystal with guests at one of its two boundaries, whose grains could part and slide, and then between perfect crystals as the clean one was. The guests are an ordered array, and not a random one. The dilute guest had no moment over 0.1 μB, so no cell has spin.", "tests": "On 15 ordered grain boundaries in 11 conductors, 25 Å of each crystal in the slab changed the resistance by at most 0.5%. Relaxing a region about 10 Å thicker around each of those boundaries changed its resistance by at most 2%. As a second code, SIESTA with TBtrans repeated 200 of our smaller ordered boundaries in PBEsol, on the same structures and by the same formula. Of those, 95 had a guest, and 183 were drawn at random. It gave no result on 2 more. Our DFT code's whole resistance differed from SIESTA's by a median 1.3%, and by at most 20%. In seven null tests, in which the guest was the host's own atom in a shaken supercell, the resistance came within 1.5% of the clean boundary's, and our margin for a real change is twice that. Without the refined run, what the guests add in the main method moved by a median 0.2% of the clean boundary's resistance, and by at most 3%, in 51 cells of 19 cases. A null test at copper's coherent twin was then 3.6% off, so without that run the margin is 7% at a boundary that reflects under a tenth.", "lab_check": "We found no usable measurement of what a known amount of an impurity adds to a boundary's resistance. On elemental metals' clean boundaries this method missed its lab check, as in earlier studies, since real polycrystals resisted up to several times as much.", "the_dilute_site": {"about": "In r²SCAN, PBEsol and RPBE, on r²SCAN's structures, scaled to each method's lattice, at a fixed length and at 0 K. A negative energy favours the boundary over the guest's lowest site in the bulk. In 20 tests, twice the area moved such an energy by about 0.04 eV on average (3 to 6% of the mean size), and by 0.2 eV at most. The lab check above isn't of these energies.", "sort": "an added atom", "distance_from_the_boundary's_plane_A": 0.96, "segregation_energy_eV": {"r²SCAN": -0.65, "PBEsol": -0.65, "RPBE": -0.5}}, "by_coverage": [{"guests_per_nm2": 1.15, "guests'_spacing_along_their_rows_and_between_those_A": [9.7, 9.0], "doubts": ["Some of these results are doubtful; see the notes after them."], "results": {"r²SCAN": {"specific_resistance_fOhm_m2": 0.432, "conductance_per_fOhm_m2": 1.143, "perfect_crystal's_ballistic_conductance_per_fOhm_m2": 2.26, "percent_of_channels_reflected": 49.4, "program's_estimate_of_the_k_sum's_error_in_the_conductance_percent": 0.8}, "PBEsol": {"specific_resistance_fOhm_m2": 0.436, "conductance_per_fOhm_m2": 1.134, "perfect_crystal's_ballistic_conductance_per_fOhm_m2": 2.25, "percent_of_channels_reflected": 49.5, "program's_estimate_of_the_k_sum's_error_in_the_conductance_percent": 0.8}, "LAK": {"specific_resistance_fOhm_m2": 0.424, "conductance_per_fOhm_m2": 1.158, "perfect_crystal's_ballistic_conductance_per_fOhm_m2": 2.27, "percent_of_channels_reflected": 49.1, "program's_estimate_of_the_k_sum's_error_in_the_conductance_percent": 0.9}}, "clean_boundary's_specific_resistance_fOhm_m2": {"r²SCAN": 0.404, "PBEsol": 0.407, "LAK": 0.397}, "added_resistance_fOhm_m2": {"r²SCAN": 0.028, "PBEsol": 0.029, "LAK": 0.027}, "added_as_percent_of_the_clean": {"r²SCAN": 7, "PBEsol": 7, "LAK": 7}, "agreement": "All 3 methods with a value have it raise the resistance, by 7%.", "in_r²SCAN": {"guest's_neighbours_within_1.25_times_its_shortest_bonds_A": {"Rh": [1.98, 2.0, 2.02, 2.02, 2.02]}, "widening_over_the_clean_boundary_A": 0.05, "grains'_slide_from_the_start_A": 0.04, "largest_change_in_a_distance_under_3.5_A_from_the_start_A": 0.04, "guest's_Bader_charge_e": -0.51}, "notes_on_the_results": {"doubts": ["In r²SCAN and PBEsol and LAK this cell or the clean one lacks the second, refined self-consistent run, so their difference is less sure."]}}, {"guests_per_nm2": 2.31, "guests'_spacing_along_their_rows_and_between_those_A": [5.4, 8.1], "doubts": ["Some of these results are doubtful; see the notes after them."], "results": {"r²SCAN": {"specific_resistance_fOhm_m2": 0.465, "conductance_per_fOhm_m2": 1.101, "perfect_crystal's_ballistic_conductance_per_fOhm_m2": 2.25, "percent_of_channels_reflected": 51.2, "program's_estimate_of_the_k_sum's_error_in_the_conductance_percent": 0.8}, "PBEsol": {"specific_resistance_fOhm_m2": 0.471, "conductance_per_fOhm_m2": 1.091, "perfect_crystal's_ballistic_conductance_per_fOhm_m2": 2.24, "percent_of_channels_reflected": 51.4, "program's_estimate_of_the_k_sum's_error_in_the_conductance_percent": 0.8}, "LAK": {"specific_resistance_fOhm_m2": 0.456, "conductance_per_fOhm_m2": 1.117, "perfect_crystal's_ballistic_conductance_per_fOhm_m2": 2.28, "percent_of_channels_reflected": 50.9, "program's_estimate_of_the_k_sum's_error_in_the_conductance_percent": 0.8}}, "clean_boundary's_specific_resistance_fOhm_m2": {"r²SCAN": 0.404, "PBEsol": 0.407, "LAK": 0.397}, "added_resistance_fOhm_m2": {"r²SCAN": 0.061, "PBEsol": 0.063, "LAK": 0.059}, "added_as_percent_of_the_clean": {"r²SCAN": 15, "PBEsol": 16, "LAK": 15}, "agreement": "All 3 methods with a value have it raise the resistance, by 15% to 16%.", "in_r²SCAN": {"guest's_neighbours_within_1.25_times_its_shortest_bonds_A": {"Rh": [1.98, 1.99, 2.02, 2.02, 2.02]}, "widening_over_the_clean_boundary_A": 0.1, "grains'_slide_from_the_start_A": 0.09, "largest_change_in_a_distance_under_3.5_A_from_the_start_A": 0.22, "guest's_Bader_charge_e": -0.5}, "notes_on_the_results": {"doubts": ["In r²SCAN and PBEsol and LAK this cell or the clean one lacks the second, refined self-consistent run, so their difference is less sure."]}}, {"guests_per_nm2": 4.62, "guests'_spacing_along_their_rows_and_between_those_A": [2.7, 8.1], "doubts": ["Some of these results are doubtful; see the notes after them."], "results": {"r²SCAN": {"specific_resistance_fOhm_m2": 0.531, "conductance_per_fOhm_m2": 1.027, "perfect_crystal's_ballistic_conductance_per_fOhm_m2": 2.26, "percent_of_channels_reflected": 54.5, "program's_estimate_of_the_k_sum's_error_in_the_conductance_percent": 0.8}, "PBEsol": {"specific_resistance_fOhm_m2": 0.54, "conductance_per_fOhm_m2": 1.014, "perfect_crystal's_ballistic_conductance_per_fOhm_m2": 2.24, "percent_of_channels_reflected": 54.8, "program's_estimate_of_the_k_sum's_error_in_the_conductance_percent": 0.8}, "LAK": {"specific_resistance_fOhm_m2": 0.52, "conductance_per_fOhm_m2": 1.042, "perfect_crystal's_ballistic_conductance_per_fOhm_m2": 2.27, "percent_of_channels_reflected": 54.2, "program's_estimate_of_the_k_sum's_error_in_the_conductance_percent": 0.8}}, "clean_boundary's_specific_resistance_fOhm_m2": {"r²SCAN": 0.404, "PBEsol": 0.407, "LAK": 0.397}, "added_resistance_fOhm_m2": {"r²SCAN": 0.126, "PBEsol": 0.133, "LAK": 0.123}, "added_as_percent_of_the_clean": {"r²SCAN": 31, "PBEsol": 33, "LAK": 31}, "agreement": "All 3 methods with a value have it raise the resistance, by 31% to 33%.", "in_r²SCAN": {"guest's_neighbours_within_1.25_times_its_shortest_bonds_A": {"Rh": [2.0, 2.0, 2.01, 2.03, 2.03]}, "widening_over_the_clean_boundary_A": 0.2, "grains'_slide_from_the_start_A": 0.21, "largest_change_in_a_distance_under_3.5_A_from_the_start_A": 0.39, "guest's_Bader_charge_e": -0.47}, "notes_on_the_results": {"doubts": ["In r²SCAN and PBEsol and LAK this cell or the clean one lacks the second, refined self-consistent run, so their difference is less sure."]}}], "the_boundary": {"about": "In r²SCAN, for the clean boundary in the periodic bicrystal. A bond joins atoms within 3.24 Å. An atom is disturbed if its neighbours lie, as a root mean square, over a tenth of the shortest bond from their places in either grain.", "lattice_constants_A": [3.801, 3.801, 3.801], "energy_J_m2": 1.179, "excess_volume_A3_per_A2": 0.27, "repeat's_area_A2": 21.7, "the_boundary's_plane_is": "a glide plane", "disturbed_atoms_per_nm2": 36.9, "net_bonds_missing_per_nm2": 27.7, "shortest_distances_A": {"bicrystal": {"Rh–Rh": 2.49}, "bulk": {"Rh–Rh": 2.69}}}, "structure_at_4.62_guests_per_nm2": {"guest's_place_among_the_atoms_between_counted_from_0": 14, "repeat_in_the_plane_A": [[2.6874, 0.0, 0.0], [0.0, 8.0623, 0.0]], "lower_crystal": {"fills_the_heights_below_A": 2.661, "vectors_A": [[-2.6874, 0.0, 0.0], [0.0, -8.0623, 0.0], [1.3437, 2.2395, 0.6334]], "atoms_A": [["Rh", 2.015, 6.053, 6.144]]}, "atoms_between_A": [["Rh", 0.671, 2.914, 2.975], ["Rh", 2.015, 5.155, 3.608], ["Rh", 0.671, 7.384, 4.247], ["Rh", 2.015, 1.566, 4.871], ["Rh", 0.671, 3.815, 5.502], ["Rh", 2.015, 6.047, 6.159], ["Rh", 0.671, 0.238, 6.766], ["Rh", 2.015, 2.481, 7.395], ["Rh", 0.671, 4.712, 8.049], ["Rh", 2.015, 6.941, 8.659], ["Rh", 0.671, 1.12, 9.27], ["Rh", 2.015, 3.36, 10.04], ["Rh", 0.671, 5.655, 10.694], ["Rh", 2.015, 7.902, 11.14], ["C", 0.671, 3.821, 11.495], ["Rh", 0.671, 1.883, 12.001], ["Rh", 2.014, 6.292, 13.017], ["Rh", 0.67, 4.047, 13.49], ["Rh", 2.014, 1.763, 14.254], ["Rh", 0.67, 7.606, 14.844], ["Rh", 2.014, 5.367, 15.488], ["Rh", 0.67, 3.143, 16.124], ["Rh", 2.014, 0.899, 16.747], ["Rh", 0.67, 6.713, 17.385], ["Rh", 2.014, 4.465, 18.023], ["Rh", 0.67, 2.23, 18.664], ["Rh", 2.014, -0.011, 19.287], ["Rh", 0.67, 5.817, 19.912], ["Rh", 2.014, 3.578, 20.555], ["Rh", 0.67, 1.336, 21.179], ["Rh", 2.014, 7.156, 21.824]], "upper_crystal": {"fills_the_heights_above_A": 22.135, "vectors_A": [[2.6874, 0.0, 0.0], [0.0, 8.0623, 0.0], [-1.3437, -2.2395, 0.6334]], "atoms_A": [["Rh", 0.67, 2.235, 18.651]]}}, "run_times": ["r²SCAN relaxation between two leads, in our DFT code (52 atoms): 14 s on one H200.", "r²SCAN relaxation of a bicrystal and its third vector, in our DFT code, 4 runs (76 to 153 atoms): 35 to 611 s each on 32 vCPUs (AMD EPYC, Intel Xeon).", "r²SCAN relaxation between two leads, in our DFT code, 2 runs (105 to 209 atoms): 301 to 467 s each on 32 vCPUs (AMD EPYC 9755, Intel Xeon).", "r²SCAN transmission in our DFT code, 4 runs (78 to 313 atoms): 41 to 476 s each on one H100.", "PBEsol transmission in our DFT code, 4 runs (78 to 313 atoms): 47 to 343 s each on one H100.", "LAK transmission in our DFT code, 3 runs (79 to 313 atoms): 78 to 449 s each on one H100.", "LAK transmission in our DFT code (78 atoms): 751 s on 32 vCPUs (Intel Xeon).", "r²SCAN relaxation of a bicrystal and its third vector, in our DFT code, 2 runs (38 to 39 atoms): 23 to 62 s each on 16 vCPUs (AMD EPYC, AMD EPYC 9R45).", "r²SCAN relaxation between two leads, in our DFT code (53 atoms): 14 s on one H100."]}